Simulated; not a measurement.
{"formula": "CuTe2Se2", "space_group": "C2/c", "property": "optical response and colour of a metal", "method": {"name": "r²SCAN+rVV10", "program": "dft", "known_error": "In our tests on 21 metals, its reflectance near 633 nm missed the measured one by 4 percentage points in the median, but by 19 to 28 in copper, TiN and AuAl₂, and in an earlier test by 38 in VN."}, "notes": ["The spectrum is that of independent particles, without local fields or spin–orbit coupling. The free electrons' damping isn't calculated, but taken as 0.1 eV. The transitions between bands are smeared by 0.1 eV, and their lifetimes, which would smooth peaks and dips, are left out.", "r²SCAN+rVV10 puts the filled d bands of Cu too high, so any transitions from them begin too low, in a true metal by some tenths of an eV.", "The lowest plasmon is taken as the first energy at which ε₁ rises through zero with an ε₂ under 2, or under 5 if that zero is sharp. The strongest peak of energy loss can lie far higher. Over 8 eV ε₁ often grazes zero, so the plasmon can be many eV wide, and another zero could have counted. Its energy hasn't been tested against measurement."], "structure": {"cell": {"a": 11.485, "b": 5.239, "c": 8.624, "beta": 89.12}, "sites": [["Cu", "4e", 0, 0.1484, 0.25], ["Te", "8f", 0.1156, 0.453, 0.0715], ["Se", "8f", 0.1441, 0.1481, 0.8272]], "relaxed_in": "r²SCAN+rVV10", "starting_structure": "a calculated one from the Alexandria database"}, "values": {"unscreened_plasma_energy_of_free_electrons_eV": 3.31, "least_unscreened_plasma_energy_over_polarisations_eV": 2.0, "polarisation_of_plasmon_and_onset": "in the direction in which the crystal conducts best", "lowest_plasmon_eV": 18.24, "interband_onset_eV": null, "reflectance_percent": {"450 nm": 53, "550 nm": 50, "633 nm": 50, "650 nm": 50}, "permittivity_at_633_nm": {"ε1": 5.9, "ε2": 11}, "interband_ε2": {"0.5 eV": 60, "0.75 eV": 25, "1 eV": 17, "1.25 eV": 13, "1.5 eV": 16, "2 eV": 11, "3 eV": 16, "5 eV": 5.5}, "colour_CIELAB": {"L*": 76, "a*": 0, "b*": -2, "C*": 2}, "sunlight_absorbed_by_an_opaque_piece_percent": 50, "daylight_through_a_10_nm_film_percent": 25, "width_of_hyperbolic_range_eV": 0.0, "absorption_of_a_small_sphere_in_water_um2_per_um3": {"400 to 700 nm": 12, "700 to 1350 nm": 4.7}, "mean_interband_ε2_from_800_to_2500_nm": 22}, "ground_state": {"method": "r²SCAN+rVV10", "program": "dft", "energy_above_hull_meV_per_atom": 78, "magnetic_order": "none"}, "notes_on_the_results": {"notes": ["A reflectance is a flat surface's at normal incidence, and the colour is that of its mirror reflection in daylight. They and ε are means over polarisations. The film is free-standing, and the sunlight is AM1.5G. The sphere is far smaller than the wavelength, and a value for a range is a mean over photon energy.", "The crystal is so anisotropic that the film is calculated from the whole tensor of ε, and not from its mean. The film's value is the daylight that passes through flat grains which are much wider than the wavelength, averaged over all their orientations, for unpolarised light that falls face on. A single crystal 10 nm thick would pass 19 to 28%, depending on its orientation. A film whose grains are far smaller than its thickness would pass 25%, by Bruggeman's effective medium. We haven't tested either model of the grains against a measured film, and grains of a size between them can give a value outside both.", "The free electrons' plasma energy is 3.31 eV (4.8 at 27° from a, 2.4 at 28° from c and 2.0 along b). The plasmon is given for light polarised in the direction in which the crystal conducts best. With the transitions between bands, the lowest plasmon lies at 18.24 eV, where that polarisation's ε₁ rises through zero and ε₂, with the free electrons' part, is 0.36.", "Up to 8 eV, the mean ε₂ of the transitions between bands has a local peak of 21 at 2.5 eV. For light polarised in the direction in which the crystal conducts best, the ε₂ of the transitions between bands is already over 1 at 0.3 eV, the lowest energy that is looked at, so no onset is given. A clear window, in which it stays under 1 just above the plasmon, is looked for only where the plasmon lies under 5 eV.", "At 633 nm, by axis, ε is −13 + 15i at 15° from a, 15 + 8.7i at 16° from c and 16 + 9.8i along b. Depending on the polarisation, the reflectance runs from 39 to 70%, a contrast of 31 points.", "The absorption of a small sphere of it in water has no strong, clear peak between 0.5 and 5 eV, but rises to 79 μm² per μm³ by 5 eV. The sphere's plasmon needs ε₁ near −3.5 and a small ε₂.", "From 3.86 eV to 7.33 eV, ε₁ is negative for one polarisation and positive for another, and that is the widest of several such stretches. But to count as hyperbolic it has to be larger in size than ε₂ in both, and no such range is 0.05 eV wide. Within that stretch it comes nearest at 4.32 eV, where ε is −6.2 + 4.4i at 41° from a and 2.7 + 6.2i at 42° from c."]}, "run_times": {"this_property": ["r²SCAN+rVV10 single point with independent-particle optics (10 atoms, 240 k-points, 72 empty bands, k·p interpolation between the k-points): 34 min on 16 vCPUs (AMD EPYC)."]}}